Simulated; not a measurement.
{"series": "Ti in place of B at the dislocations of BAs", "what_changes": "the dislocation", "about": "These values are gathered from the members' own records, and the series may have further members that aren't given here. A pair of members is compared in the methods that have both. The methods disagree on it if two put it in opposite orders, each by more than any stated margin, and it's otherwise too close to tell if one is within that margin. Signs are counted likewise. A percentage is null where the mean size is within the margin. Agreement between methods doesn't show that they're right.", "quantities": [{"quantity": "the binding energy at the best place found, with the Fermi level at mid-gap unless a note says otherwise, in eV (positive for attraction)", "methods_and_checks": ["Plane-wave PAW DFT, on periodic arrays of dislocations 1 to 4 nm apart. r²SCAN relaxed the structures, and the other methods are single points. This kind of calculation missed its small check against measurements. In Si, r²SCAN binds neutral O 44% and neutral B 90% more strongly than measured, and neutral Au 53% more weakly, though measurements average over sites. A weaker check of sites, mostly against images of nitride alloys, passed with 9 of 10: in eight cases in GaN, AlN and diamond (four from one experiment) r²SCAN puts the solute on the observed side of the core, as its size alone would, and in GaN it picks the dislocation that gathers more Al, but not the one that gathers more Mg. Binding energies in other hosts, and the charge levels, are unchecked."], "members": [{"member": "90° Shockley partial (As core; double period)", "note": "Its charge is −1 at the core and +1 in the perfect crystal. Its Fermi level is 15% of the way up the gap. Its record lists doubts.", "r²SCAN": 3.01, "HSE06": 2.6, "dielectric-dependent r²SCAN hybrid": 2.7}, {"member": "90° Shockley partial (B core; double period)", "note": "Its charge is +1 at the core and 0 in the perfect crystal. In r²SCAN the clean cell would itself take up charge at that Fermi level, so the neutral line isn't the true reference there. Its record lists other doubts.", "r²SCAN": 2.16, "HSE06": 2.07, "dielectric-dependent r²SCAN hybrid": 2.06}, {"member": "30° Shockley partial (As core)", "note": "In r²SCAN the clean cell would itself take up charge at that Fermi level, so the neutral line isn't the true reference there. Its record lists other doubts.", "r²SCAN": 1.99, "HSE06": 1.98, "dielectric-dependent r²SCAN hybrid": 1.97}, {"member": "30° Shockley partial (B core)", "note": "Its charge is +1 at the core and 0 in the perfect crystal. In r²SCAN the clean cell would itself take up charge at that Fermi level, so the neutral line isn't the true reference there. Its record lists other doubts.", "r²SCAN": 2.17, "HSE06": 2.11, "dielectric-dependent r²SCAN hybrid": 2.08}], "agreement": {"margin": 0.03, "all methods": {"on_each_member's_sign": {"agree": 4, "disagree": 0}, "on_each_pair's_order": {"agree": 5, "disagree": 0, "too_close_to_tell": 1}}, "HSE06 against r²SCAN": {"on_each_member's_sign": {"agree": 4, "disagree": 0}, "on_each_pair's_order": {"agree": 5, "disagree": 0, "too_close_to_tell": 1}, "mean_difference": -0.143, "mean_absolute_difference_as_percent_of_the_mean_size": 6.1, "mean_absolute_difference_in_changes_between_members_as_percent_of_their_mean_size": 40.1}, "dielectric-dependent r²SCAN hybrid against r²SCAN": {"on_each_member's_sign": {"agree": 4, "disagree": 0}, "on_each_pair's_order": {"agree": 5, "disagree": 0, "too_close_to_tell": 1}, "mean_difference": -0.13, "mean_absolute_difference_as_percent_of_the_mean_size": 5.6, "mean_absolute_difference_in_changes_between_members_as_percent_of_their_mean_size": 28.7}}}]}